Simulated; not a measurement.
{"formula": "Au14SnAs", "space_group": "Amm2", "property": "orbital make-up of the electronic states", "method": {"name": "r²SCAN, with Löwdin's projections of the states", "program": "our DFT code", "known_error": "In our tests on 61 crystals, our DFT code and VASP agreed within 0.05 eV on a centre and 1 point on a share nine times in ten, but another choice of orbitals often changes a share by 10 to 60% of itself, and typically moves a centre by 0.1 eV, or by 0.3 for an early metal's d and 0.7 for a metal's p."}, "notes": ["Our DFT code projects the states on free atoms' orbitals, made orthogonal by Löwdin's method, and our own script averages over energy, so counts and shares are approximate.", "A shell's centre is the mean energy of the middle 80% of its filled states, over all its element's atoms, and its marks are the means around their 10% and 90% points. Its count includes its share of the bonds, so a formally empty shell has one too.", "Energies are from the Fermi level, and states are counted down to −12 eV, or −17 for Sn 5s, Sn 5p, As 4s and As 4p. A shell may have gaps between its marks, so its centre is a mean and needn't be a level. Weight in a distant band can pull a mark far out, and the centre too.", "Densities of states are of both spins, and are converged to about 5%, except beside narrow peaks and in dips. Those at the Fermi level are averaged over about 0.1 eV, so beside a steep edge they take in its tail.", "These states are calculated without spin–orbit coupling, which would split Au 5d and Sn 5p."], "caution": "Some of these results are doubtful; see the notes after them.", "values": {"filled_shells": {"Au 5d": {"electrons_per_atom": 9.7, "centre_eV": -4.35, "lower_mark_eV": -6.3, "upper_mark_eV": -2.4}, "Sn 5s": {"electrons_per_atom": 1.6, "centre_eV": -7.39, "lower_mark_eV": -10.8, "upper_mark_eV": -1.3}, "Sn 5p": {"electrons_per_atom": 2.7, "centre_eV": -4.54, "lower_mark_eV": -8.7, "upper_mark_eV": -0.7}, "As 4s": {"electrons_per_atom": 1.9, "centre_eV": -10.86, "lower_mark_eV": -12.7, "upper_mark_eV": -3.0}, "As 4p": {"electrons_per_atom": 3.5, "centre_eV": -4.19, "lower_mark_eV": -7.8, "upper_mark_eV": -0.7}}, "states_at_the_fermi_level_per_eV_per_atom": 0.27, "mean_states_per_eV_per_atom_in_ranges_from_the_fermi_level": {"−1.5 to 0 eV": 0.31, "−0.3 to 0 eV": 0.28, "0 to 0.3 eV": 0.31, "0 to 1.5 eV": 0.29}, "shares_at_the_fermi_level_percent": {"Au 5d": 25, "As 4p": 11, "Sn 5p": 8, "Sn 5s": 3, "the rest": 52}, "states_at_the_fermi_level_per_eV_per_atom_of_its_element": {"Au 5d": 0.078, "Sn 5s": 0.14, "Sn 5p": 0.33, "As 4s": 0.021, "As 4p": 0.48}}, "structure": {"cell": {"a": 9.607, "b": 5.889, "c": 10.174}, "sites": [["Au", "2a", 0, 0, 0.0001], ["Au", "2a", 0, 0, 0.5009], ["Au", "4c", 0.2482, 0, 0.1661], ["Au", "4c", 0.2497, 0, 0.6671], ["Au", "4d", 0, 0.2498, 0.7495], ["Au", "4e", 0.5, 0.2523, 0.5808], ["Au", "8f", 0.246, 0.2494, 0.9171], ["Sn", "2b", 0.5, 0, 0.3331], ["As", "2b", 0.5, 0, 0.8245]], "relaxed_in": "r²SCAN", "starting_structure": "a calculated one from the Alexandria database"}, "ground_state": {"method": "r²SCAN", "program": "our DFT code", "energy_above_hull_meV_per_atom": 84, "magnetic_order": "none"}, "notes_on_the_results": {"notes": ["Within 1.5 eV of the Fermi level the density of states, per eV and atom and averaged over about 0.1 eV, is highest (0.37) at the lower end of that range. Within 1.5 eV of the Fermi level it is lowest (0.25) at +0.55 eV.", "The rest of the states lies in shells that aren't named, such as most elements' outer s, or in no orbital, as between the atoms. At the Fermi level it is so large that the named shells are a poor description. Most metals' empty p shells aren't projected on, so their neighbours' counts and shares take in part of that weight."]}, "run_times": {"this_property": ["Our DFT code, r²SCAN single point with density of states (16 atoms, 196 k-points, 1,183-point k-mesh for the density of states): 2.4 min on 16 vCPUs (Intel Xeon)."]}}